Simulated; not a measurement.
{"title": "an adsorbed Al atom taking F from the terrace, and leaving as AlF, on NiAl(110) with 1 F on the cell's terrace", "sort": "a metal adatom's uptake of a ligand, and its desorption", "process": "chemical etching, by neutral molecules or atoms in a vacuum, with no ions, light or solvent", "equation": "*Al + *F → AlF(g)", "notation": "A star marks an atom or group that is bound to the metal, and (g) one molecule in the gas. The adatom is written with every ligand that touches it, whether or not that also touches the terrace.", "surface": "NiAl(110), with one Al adatom as *Al, and 1 further F on the terrace in each cell (1.1 per nm²). A learned potential relaxed 240 arrangements, and DFT 3 of the lowest that have just those ligands on the adatom, a further F near it and a whole terrace. The lowest that kept those ligands and the terrace in DFT is used, and another form may be lower.", "series": [{"series": "A metal's adatom takes a ligand from the terrace and desorbs (the element that it takes: F; the atoms of that element that it already has: 0; its other ligands, which are O atoms: 0; the atoms of that element on the cell's terrace: 1)", "what_changes": "the metal and its face", "here": "Al on NiAl(110)"}, {"series": "A metal's adatom takes a ligand from the terrace and desorbs (the metal and its face: Al on NiAl(110); the atoms of that element that it already has: 0; its other ligands, which are O atoms: 0; the atoms of that element on the cell's terrace: 1)", "what_changes": "the element that it takes", "here": "F"}, {"series": "A metal's adatom takes a ligand from the terrace and desorbs (the metal and its face: Al on NiAl(110); the element that it takes: F; its other ligands, which are O atoms: 0; the atoms of that element on the cell's terrace: 1)", "what_changes": "the atoms of that element that it already has", "here": 0}], "method": {"slab": "The slab was cut from the bulk crystal, with 4 atomic layers. The lowest 2 are held at the bulk's places. For this record DFT relaxed all but the 32 held atoms of the slab's 66 (Al₃₃Ni₃₂F), in a periodic cell of 11.43 by 9.90 Å at 125° (0.92 nm²) that is 22.5 Å high.", "dft": "Plane-wave PAW DFT, with a cutoff of 570 eV (around which the plane waves fade out), a 3×3 mesh of k-points centred on Γ, Gaussian smearing of 0.2 eV and a dipole correction. Each gas is one molecule in a box, at the same cutoff. Structures were converged on r²SCAN+rVV10's own forces, to 0.03 eV/Å unless a doubt says otherwise, by our optimiser, in which a learned potential only chooses the next point. Each energy is then a single point with a search for lower electronic states, magnetic ones included. The values in rev-vdW-DF2 and RPBE are such single points on r²SCAN+rVV10's structures, and not those methods' own minima or saddles. RPBE has no dispersion term, so can put a state that dispersion binds, as it does a large adsorbed molecule, far too high.", "search": "Paths were searched with the potential PET-MAD (PET-MAD-S 1.6, learned from r²SCAN without spin), with D3(BJ) added. From 2 choices of reacting atoms it relaxed 95 poses with the bonds half made, tried to climb from 2 of them to saddles, and drove the bonds from 10 other starts, and found 10 paths, repeats included. The choices were of these sorts: with F pulled along the terrace; with F pulled off the terrace. 4 of the lowest paths were then tried in DFT. The record gives the lowest, preferring those without side reactions. Each saddle has a negative curvature in DFT, and was followed down on both sides. A lower path, or another reaction altogether, may exist. Beside those counts, a second search from 22 new starts, with another learned potential, offered DFT two further paths. Lastly, a learned potential tried 34 hops, turns and uptakes, in search of a lower route, with any minima that the terrace's symmetry or an exchange of like atoms relates taken as one. That gave none.", "zero_point_terms": "They are harmonic, from the vibrations of 7 atoms at and around the reacting bonds, with all the others held."}, "known_errors": ["This sort of step hasn't been checked against measurements. In a related check of 14 measured bonds of H, O, Cl and I atoms to metals, r²SCAN+rVV10 overbound by a mean 12% (28% in the four with a halogen), where RPBE erred by 5%.", "In 25 such steps whose site and path were searched again, from other seeds and harder, the barrier moved by a mean 0.09 eV (16%). It fell by 0.1 to 0.2 eV in four, and rose by 0.1 to 0.5 eV in six. ", "Energies are electronic ones, extrapolated to no smearing, with no zero-point, thermal or entropy terms and no spin–orbit coupling. They hold for this slab and coverage, and the slab's size wasn't varied for this case.", "The adatom stands for one that a step edge, an ion or earlier etching has supplied, and the cost of making it isn't included. Real metals often etch through a thicker reacted layer, or as dimers and trimers, which weren't calculated."], "doubts": ["Some of these results are doubtful; see the notes after them."], "reacting_bonds": {"mechanism_searched": "The adatom binds one more F, which may also stay bound to the terrace. The path ends at the adsorbed AlF, if that has a minimum, and the desorption is then given only as an energy.", "bonds_to_form": ["Al65–F66"], "bonds_free_to_break_or_stay": ["Al60–F66"]}, "outcome": "One saddle was found on the path. The step's largest rise is from the path's end to the products apart. At the path's end the new ligand is clear of the terrace.", "values": [{"quantity": "barrier", "definition": "The energy of the saddle less that of the surface before the step.", "eV": {"r²SCAN+rVV10": 0.08, "rev-vdW-DF2": 0.03, "RPBE": 0.04}, "agreement": "The slab's 2 methods with dispersion span 0.05 eV.", "zero_point_term_to_add_eV": {"r²SCAN+rVV10": -0.01}}, {"quantity": "reverse barrier", "definition": "The energy of the saddle less that of the path's end.", "eV": {"r²SCAN+rVV10": 1.59, "rev-vdW-DF2": 1.31, "RPBE": 1.48}, "agreement": "The slab's 2 methods with dispersion span 0.28 eV, or 18% of r²SCAN+rVV10's value.", "zero_point_term_to_add_eV": {"r²SCAN+rVV10": -0.03}}, {"quantity": "largest rise", "definition": "Each method's own largest rise from one state to a later one, between the reactants and the products, among the states that it calculated. In r²SCAN+rVV10 it's from the path's end to the products apart.", "eV": {"r²SCAN+rVV10": 2.71, "rev-vdW-DF2": 2.14, "RPBE": 1.87}, "agreement": "The slab's 2 methods with dispersion span 0.57 eV, or 21% of r²SCAN+rVV10's value.", "zero_point_term_to_add_eV": {"r²SCAN+rVV10": -0.05}}, {"quantity": "reaction energy", "definition": "The energy of the products apart less that of the surface before the step. It's negative where the step releases energy. The surface after was relaxed from this path's end, and may not be in its lowest form.", "eV": {"r²SCAN+rVV10": 1.2, "rev-vdW-DF2": 0.85, "RPBE": 0.43}, "agreement": "The slab's 2 methods with dispersion agree on the sign, and span 0.35 eV, or 29% of r²SCAN+rVV10's value. RPBE, without dispersion, has the same sign as r²SCAN+rVV10.", "zero_point_term_to_add_eV": {"r²SCAN+rVV10": -0.03}}, {"quantity": "reaction energy before anything leaves", "definition": "The energy of the path's end less that of the surface before the step. The path's end may not be the adsorbed product's lowest form.", "eV": {"r²SCAN+rVV10": -1.51, "rev-vdW-DF2": -1.28, "RPBE": -1.45}, "agreement": "The slab's 2 methods with dispersion agree on the sign, and span 0.23 eV, or 15% of r²SCAN+rVV10's value. RPBE, without dispersion, has the same sign as r²SCAN+rVV10.", "zero_point_term_to_add_eV": {"r²SCAN+rVV10": 0.02}}, {"quantity": "desorption energy of what leaves", "definition": "The energy of the products apart less that of the path's end. It includes the surface's relaxation afterwards, and no barrier to it was searched for. The path's end may not be the adsorbed product's lowest form.", "eV": {"r²SCAN+rVV10": 2.71, "rev-vdW-DF2": 2.14, "RPBE": 1.87}, "agreement": "The slab's 2 methods with dispersion agree on the sign, and span 0.57 eV, or 21% of r²SCAN+rVV10's value. RPBE, without dispersion, has the same sign as r²SCAN+rVV10.", "zero_point_term_to_add_eV": {"r²SCAN+rVV10": -0.05}}], "rate_constants": {"about": "log₁₀ of rates in s⁻¹ over one saddle at one site, by harmonic transition-state theory. Each takes its method's energies, and r²SCAN+rVV10's quantum vibrations of the atoms that the zero-point terms cover, with those under 50 cm⁻¹ raised to that. The spread is that of the methods with dispersion. It isn't the whole error, since tunnelling, other paths, anharmonic motion and the other atoms' entropy are left out. None is given where a barrier is too low for the theory, or from a molecule that the method binds by under 3kT. They haven't been checked against measurements, and aren't rates of growth or etching.", "tables": [{"of": "From the surface before the step over the saddle. The products lie above this saddle, so the whole step can be far slower.", "rates": [{"celsius": 25, "log10_per_second": {"r²SCAN+rVV10": 11.0, "rev-vdW-DF2": null, "RPBE": null}}, {"celsius": 250, "log10_per_second": {"r²SCAN+rVV10": 11.6, "rev-vdW-DF2": null, "RPBE": null}}, {"celsius": 600, "log10_per_second": {"r²SCAN+rVV10": 11.9, "rev-vdW-DF2": null, "RPBE": null}}]}, {"of": "Backwards from the path's end over the saddle.", "rates": [{"celsius": 25, "log10_per_second": {"r²SCAN+rVV10": -13.7, "rev-vdW-DF2": -9.0, "RPBE": -11.9}, "spread_in_decades": 4.7}, {"celsius": 250, "log10_per_second": {"r²SCAN+rVV10": -2.3, "rev-vdW-DF2": 0.5, "RPBE": -1.2}, "spread_in_decades": 2.8}, {"celsius": 600, "log10_per_second": {"r²SCAN+rVV10": 3.9, "rev-vdW-DF2": 5.5, "RPBE": 4.5}, "spread_in_decades": 1.6}]}]}, "notes": ["A separate search found no form of the adsorbed product that lies more than 0.05 eV below the path's end in r²SCAN+rVV10."], "states": {"about": "All of these are r²SCAN+rVV10's, unless a key names another method. An atom's number is its place in the cell, and a bonded neighbour is any atom within about 1.3 times the sum of the covalent radii, which at a saddle can be a mere contact. Energies count from the surface before the step, with any arriving gas far away. An imaginary wavenumber is from DFT's curvature along a direction that the optimiser's model gave, so its size is a lower limit. Bader's charges are left out where their basins were doubtful, and on a slab with covalent bonds between like atoms, where their signs can mislead. Löwdin's are on another scale, and are too positive by the electrons that their orbitals miss, as their mean shows. Atoms' moments are Hirshfeld's. Where a molecule has no bound empty level, its LUMO is a state of its box. The dipole is the whole cell's, and is positive where its positive end is on top.", "in_order": [{"state": "the surface before the step", "is": "a minimum", "energy_eV": 0.0, "lengths_Å": {"Al65–F66": 3.58, "Al60–F66": 1.69}, "bonded_neighbours_Å": {"Al60": "F66 1.69, Ni55 2.53, Ni52 2.54, Ni53 2.55, Ni54 2.56, Ni39 2.75, Ni37 2.76, Al62 2.90, Al58 2.92, Al45 3.14, Al44 3.15", "Al65": "Ni55 2.33, Ni49 2.35, Al62 2.75, Al63 2.76", "F66": "Al60 1.69"}, "loewdin_charges_e": {"Al60": 0.24, "Al65": 0.15, "F66": -0.54, "mean of all atoms": 0.09}, "moments_muB": {"cell": 0.38, "Al60": 0.0, "Al65": 0.28, "F66": 0.0}, "work_function_eV": 4.98, "dipole_e_Å": 0.03}, {"state": "the path's start", "is": "a minimum", "energy_eV": 0.0, "lengths_Å": {"Al65–F66": 3.59, "Al60–F66": 1.69}}, {"state": "the saddle", "is": "a saddle", "energy_eV": 0.08, "lengths_Å": {"Al65–F66": 2.57, "Al60–F66": 1.74}, "angles_deg": {"Al60–F66–Al65": 101}, "imaginary_wavenumber_per_cm": 126, "bonded_neighbours_Å": {"Al60": "F66 1.74, Ni52 2.52, Ni54 2.54, Ni53 2.54, Ni55 2.56, Ni39 2.76, Ni37 2.84, Al62 2.89, Al58 2.91", "Al65": "Ni55 2.28, Ni49 2.50, Al62 2.75, Al63 2.92", "F66": "Al60 1.74"}, "bader_charges_e": {"Al60": 1.95, "Al65": 0.95, "F66": -0.92}, "loewdin_charges_e": {"Al60": 0.19, "Al65": 0.24, "F66": -0.52, "mean of all atoms": 0.09}, "moments_muB": {"cell": 0.44, "Al60": 0.0, "Al65": 0.38, "F66": 0.01}, "work_function_eV": 4.85, "dipole_e_Å": 0.09}, {"state": "the path's end", "is": "a minimum", "energy_eV": -1.51, "lengths_Å": {"Al65–F66": 1.64, "Al60–F66": 4.04}, "bonded_neighbours_Å": {"Al60": "Ni52 2.44, Ni54 2.44, Ni37 2.51, Ni39 2.51, Ni53 2.53, Ni55 2.53, Al65 2.78, Al44 2.82, Al62 2.84, Al58 2.84, Al45 2.94", "Al65": "F66 1.64, Ni55 2.33, Ni53 2.33, Al61 2.77, Al60 2.78", "F66": "Al65 1.64"}, "loewdin_charges_e": {"Al60": -0.37, "Al65": 0.67, "F66": -0.51, "mean of all atoms": 0.09}, "work_function_eV": 5.26, "dipole_e_Å": -0.12, "other_bonds_since_the_reactants": "Ni53–Al65, Al60–Al65 and Al61–Al65 formed, and Ni49–Al65, Al62–Al65 and Al63–Al65 parted"}, {"state": "the surface after the step", "is": "a minimum", "bonded_neighbours_Å": {"Al60": "Ni53 2.48, Ni55 2.48, Ni54 2.48, Ni52 2.48, Ni39 2.56, Ni37 2.56, Al58 2.86, Al62 2.86, Al44 2.91, Al45 2.91"}, "bader_charges_e": {"Al60": 1.51}, "loewdin_charges_e": {"Al60": -0.3, "mean of all atoms": 0.09}, "work_function_eV": 4.87, "dipole_e_Å": 0.08}, {"state": "the leaving gas", "is": "a molecule of AlF", "lengths_Å": {"Al65–F66": 1.66}, "bonded_neighbours_Å": {"Al65": "F66 1.66", "F66": "Al65 1.66"}, "bader_charges_e": {"Al65": 0.92, "F66": -0.92}, "loewdin_charges_e": {"Al65": 0.62, "F66": -0.54, "mean of all atoms": 0.04}, "homo_lumo_gap_eV": {"r²SCAN+rVV10": 4.46}}]}, "structures": {"about": "Positions in Å of the reacting groups and the atoms that hold them, with the vacuum along +z. The minima and saddles are r²SCAN+rVV10's. The slab is periodic in its plane, so two bonded atoms may be printed a cell apart.", "the path's start": "Ni49 2.87 4.05 12.02; Ni53 -2.88 4.05 11.92; Ni55 0.01 4.06 11.98; Al60 -1.41 2.03 12.44; Al61 -1.42 6.06 12.14; Al62 1.45 1.94 12.07; Al63 1.43 6.15 12.07; Al65 1.39 4.03 13.85; F66 -1.52 1.96 14.12", "the saddle": "Ni49 2.77 4.03 12.09; Ni53 -2.85 4.04 11.93; Ni55 0.00 4.11 11.89; Al60 -1.39 2.03 12.49; Al61 -1.42 6.07 12.13; Al62 1.47 1.92 12.02; Al63 1.44 6.15 12.09; Al65 1.06 3.88 13.90; F66 -0.91 2.25 14.14", "the path's end": "Ni49 2.85 4.04 11.95; Ni53 -2.83 4.04 12.01; Ni55 -0.03 4.04 12.01; Al60 -1.43 1.93 12.08; Al61 -1.43 6.15 12.08; Al62 1.41 2.03 12.14; Al63 1.41 6.06 12.15; Al65 -1.43 4.05 13.87; F66 -1.43 4.05 15.52"}, "notes_on_the_results": {"doubts": ["Another form of this site took a further ligand with no barrier as DFT relaxed it, and ended 1.52 eV below the one that is used."]}, "run_times": ["search for an adatom's site with the learned potential PET-MAD and D3(BJ), 2 runs (66 atoms): 504 to 641 s each on 16 vCPUs (AMD EPYC).", "r²SCAN+rVV10 relaxation, with the learned potential PET-MAD choosing the steps, 6 runs (64 to 66 atoms): 134 to 636 s each on 16 vCPUs (AMD EPYC).", "r²SCAN+rVV10 single point, with a search for lower electronic states, 9 runs (64 to 66 atoms): 309 to 737 s each on 16 vCPUs (AMD EPYC, Intel Xeon).", "r²SCAN+rVV10 relaxations of a molecule in the DFT code, from several shapes and spins (2 atoms): 18 s on 8 vCPUs (AMD EPYC).", "search for the step's paths with the learned potential PET-MAD and D3(BJ) (66 atoms): 492 s on 16 vCPUs (AMD EPYC).", "starts for a second search with the learned potential PET-MAD and D3(BJ) (66 atoms): 245 s on 8 vCPUs (AMD EPYC).", "searches for saddles and their ends with a learned potential, and not DFT, 4 runs (66 atoms): 1 to 22 s each on one shared H100.", "single points on a second search's paths with the learned potential PET-MAD and D3(BJ) (66 atoms): 54 s on 4 vCPUs (AMD EPYC).", "r²SCAN+rVV10 search for saddles and their ends in the DFT code, with the learned potential PET-MAD choosing the steps (66 atoms): 6,515 s on 16 vCPUs (Intel Xeon).", "r²SCAN+rVV10 relaxation of a molecule in the DFT code, with the learned potential PET-MAD choosing the steps, 2 runs (2 atoms): 16 to 24 s each on 8 vCPUs (AMD EPYC, Intel Xeon).", "r²SCAN+rVV10 single point of a molecule in the DFT code, with a search for lower electronic states, 2 runs (2 atoms): 37 to 43 s each on 8 vCPUs (AMD EPYC, Intel Xeon).", "rev-vdW-DF2 single point of a molecule in the DFT code, with a search for lower electronic states (2 atoms): 16 s on 8 vCPUs (AMD EPYC).", "RPBE single point of a molecule in the DFT code, with a search for lower electronic states (2 atoms): 7 s on 8 vCPUs (AMD EPYC).", "rev-vdW-DF2 single point, with a search for lower electronic states, 2 runs (66 atoms): 150 to 178 s each on 16 vCPUs (AMD EPYC).", "RPBE single point, with a search for lower electronic states, 2 runs (66 atoms): 217 to 467 s each on 16 vCPUs (AMD EPYC, Intel Xeon).", "rev-vdW-DF2 single points on 3 structures in the DFT code, with a search for lower electronic states (66 atoms): 890 s on 16 vCPUs (Intel Xeon).", "RPBE single points on 3 structures in the DFT code, with a search for lower electronic states (66 atoms): 712 s on 16 vCPUs (AMD EPYC).", "r²SCAN+rVV10 force constants by finite differences in the DFT code, 4 runs (64 to 66 atoms): 402 to 2,158 s each on 16 vCPUs (AMD EPYC, Intel Xeon).", "r²SCAN+rVV10 force constants by finite differences in the DFT code (2 atoms): 35 s on 8 vCPUs (AMD EPYC).", "relaxations with a learned potential, and not DFT (66 atoms): 1 s on one shared H100."]}